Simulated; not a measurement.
{"material": "amorphous SiO₂/largely crystalline HfO₂ with an oxide layer of 75% Ge and 25% Ce", "family": "dipole layers between amorphous silica and largely crystalline hafnia", "design": {"dopant": "Ge", "codopant": "Ce", "share": 25}, "added_cations_1e14_per_cm2": {"Ce": 1.81, "Ge": 5.44}, "method": "Learned potentials made this structure. NEP89 quenched the two films, and PET-MAD relaxed them, and then, with every mass set to 25 u, melted the middle of the stack at 5000 K, held it at 3200 K for 4.5 ps, cooled it to 1400 K in 9 ps and then to 100 K, and relaxed it. r²SCAN at 500 eV (PAW, Γ point, dipole correction) then relaxed it for up to 12 steps, towards 0.12 eV/Å. Atoms tagged 0 stayed where the potentials put them, and those tagged 2 moved as one body. The undoped stacks' and crystalline oxides' values were calculated beforehand in the DFT code, with the same PAW files. A threshold shift is the vacuum step of a blank, which is the same stack with a layer of HfO₂, less this stack's.", "check_against_measurements": "This method missed its check: for six elements, differences between mean shifts were 0.32 V off, where 0.25 was allowed and predicting no change gives 0.44. That supports a large change's direction, and not its size. The other quantities are unchecked. No measured shift was compared for Ce. No measured shift was compared for Ge.", "limits": "There is no silicon channel, gate metal or fixed charge, and the layer was put at the interface by hand. The potentials have no explicit long-range electrostatics. PET-MAD's energies favour large dipoles more than r²SCAN's do, so it probably exaggerates differences between layers. The slab's free faces can set its gap. The melt's height is fixed by an assumed volume for each oxide, which the added thickness mostly repeats.", "note": "This is one small glass. Its step scatters from glass to glass by 0.6 to 1.2 V, depending on the layer, so only the mean of many is a prediction. A state's shares are as the DFT code divides it among the atoms, and another division would give other shares.", "zero_of_the_shifts": "The blank only adds HfO₂ to HfO₂, which should shift nothing, yet its vacuum step lies 0.26 ± 0.05 V from that of the stack with no layer, for an unknown cause. So the zero of these shifts is unsure by about that much, and those from the blank were mostly more negative than the measured ones.", "threshold_shift_of_all_cells_V": {"mean": -0.281, "standard_error": 0.07, "cells": 121, "mean_from_the_stack_with_no_layer": -0.006}, "r2SCAN": {"vacuum_step_hafnia_less_silica_eV": -1.168, "slab_gap_eV": 1.618, "highest_filled_state_shares": {"O": 0.95, "Si": 0.0, "Hf": 0.05, "Ge": 0.0, "Ce": 0.0}, "lowest_empty_state_shares": {"O": 0.03, "Si": 0.0, "Hf": 0.0, "Ge": 0.0, "Ce": 0.96}, "threshold_shift_V": -0.357, "largest_force_left_eV_per_angstrom": 0.051, "dopants": {"Ce": {"effective_coordination_number": 4.34, "oxygen_bond_angstrom": 2.183, "share_of_its_oxygens_on_Si": 0.38, "share_of_its_oxygens_on_Hf": 0.38}, "Ge": {"effective_coordination_number": 4.05, "oxygen_bond_angstrom": 1.77, "share_of_its_oxygens_on_Si": 0.35, "share_of_its_oxygens_on_Hf": 0.52}}, "Si_O_Si_bridges": 42, "oxygens_on_one_Si": 12, "O_O_bonds": 0}, "structure_from_the_learned_potentials": {"cell_angstrom": [10.5, 10.5, 29.0], "elements": "O Si Si O O O Si O O O O Si O Si Si O Si Si O O O Si Si O O O O O O O O O Si O O O Si Si O O O Si O O O O Si O Si O Si O O O O Si O O Si Si O O Si Si O O Si O Si O O O Hf O O Hf O O Hf O O O Hf Hf Hf O O Hf O O Hf O O Hf O O O Hf O O O O O O Hf Hf O O O O O O O O O O O Hf Hf O O O O O O Hf Hf O O Hf O O Hf Hf Hf O O O O Hf O Hf Hf Hf O Ge O O Ce O Ge O O Ge O O O O O Ge Ge Ce Ge O O O O O", "tags": "110111100111101011111011101101111001010000000011000001100111110010010000122122112221122122111222111111122111211212221221112122122211222221111221111111111111111111111111", "positions_angstrom": [[1.56, 2.554, 9.465], [1.962, 8.299, 9.356], [0.545, 3.571, 8.751], [2.874, 3.443, 11.579], [10.154, 4.26, 9.892], [0.382, 2.505, 11.82], [7.684, 3.796, 12.531], [4.433, 6.752, 5.164], [5.133, 9.379, 5.66], [8.444, 8.868, 10.052], [4.828, 5.416, 9.405], [8.758, 4.963, 10.262], [9.677, 0.611, 10.611], [8.955, 9.348, 6.801], [7.076, 8.411, 10.839], [5.259, 4.156, 5.22], [0.77, 8.336, 12.304], [0.504, 0.422, 14.03], [2.418, 0.882, 11.33], [3.906, 5.903, 12.098], [2.897, 3.137, 16.382], [8.358, 6.497, 8.054], [3.579, 10.296, 11.017], [8.156, 2.421, 11.827], [6.147, 4.245, 12.225], [4.256, 7.725, 7.601], [8.9, 6.42, 9.569], [9.984, 7.405, 12.86], [6.817, 6.023, 7.978], [3.88, 9.365, 12.302], [1.512, 1.677, 14.115], [7.284, 9.021, 12.318], [5.855, 0.076, 9.367], [9.848, 2.943, 7.777], [9.446, 10.3, 8.015], [5.806, 9.198, 14.828], [4.066, 5.213, 5.598], [2.653, 4.867, 12.272], [5.896, 3.523, 7.63], [5.955, 1.586, 5.705], [10.474, 4.151, 5.487], [6.244, 3.152, 6.084], [1.408, 8.662, 7.838], [2.59, 8.597, 5.597], [10.284, 9.016, 5.875], [8.441, 7.936, 7.374], [9.541, 1.584, 11.902], [7.355, 0.693, 9.456], [6.064, 0.06, 6.318], [7.864, 3.404, 5.898], [1.165, 8.214, 6.304], [2.559, 4.74, 5.15], [1.379, 4.453, 7.654], [7.366, 4.261, 9.696], [5.351, 4.313, 15.393], [1.242, 4.994, 6.102], [0.971, 6.608, 6.133], [2.582, 6.774, 9.267], [1.81, 2.32, 11.057], [8.759, 10.372, 9.506], [4.795, 0.721, 10.399], [8.641, 4.966, 11.886], [9.262, 3.897, 6.562], [3.867, 6.323, 8.391], [3.055, 9.41, 9.74], [5.434, 0.229, 7.818], [4.122, 8.143, 6.003], [0.967, 8.272, 10.693], [6.134, 4.733, 8.692], [9.126, 5.378, 7.204], [7.634, 10.082, 6.161], [3.843, 5.244, 7.197], [1.446, 3.305, 15.192], [5.509, 7.693, 22.033], [5.508, 10.416, 21.839], [0.605, 2.386, 18.361], [9.008, 7.693, 22.031], [7.26, 5.207, 23.794], [9.79, 9.464, 16.864], [9.519, 5.543, 17.805], [9.011, 10.416, 21.84], [0.258, 2.766, 23.844], [9.008, 3.914, 23.421], [1.994, 5.678, 19.567], [7.637, 2.342, 18.564], [3.758, 5.207, 23.794], [9.007, 2.442, 22.031], [3.876, 7.879, 17.555], [3.758, 8.015, 23.846], [7.258, 2.765, 23.85], [9.056, 10.125, 19.758], [0.217, 1.021, 20.202], [8.988, 0.722, 18.045], [9.01, 9.163, 23.423], [0.259, 8.015, 23.846], [0.259, 10.458, 23.797], [0.086, 2.923, 16.531], [4.787, 3.005, 16.838], [3.812, 6.269, 20.254], [7.944, 3.685, 14.113], [7.405, 6.512, 20.052], [7.143, 4.034, 19.639], [0.174, 6.243, 20.215], [0.258, 5.208, 23.794], [2.009, 3.913, 23.421], [9.011, 5.091, 19.682], [3.99, 6.906, 15.754], [5.775, 9.515, 17.702], [7.258, 10.456, 23.797], [5.679, 1.683, 18.339], [8.216, 9.655, 15.667], [9.01, 5.167, 21.837], [1.176, 5.462, 11.83], [2.009, 10.416, 21.839], [5.509, 5.167, 21.838], [5.509, 2.442, 22.034], [9.421, 3.197, 19.245], [5.509, 3.914, 23.421], [7.258, 6.578, 22.321], [2.249, 4.784, 13.876], [9.971, 7.687, 15.856], [4.572, 4.257, 18.419], [2.009, 2.441, 22.032], [0.28, 9.333, 18.886], [3.759, 2.766, 23.847], [3.758, 1.327, 22.322], [5.536, 5.301, 19.664], [7.259, 8.015, 23.848], [2.008, 5.167, 21.838], [2.009, 9.163, 23.422], [7.385, 1.108, 20.189], [1.931, 0.958, 18.107], [0.258, 6.577, 22.32], [5.51, 9.163, 23.423], [0.257, 1.327, 22.321], [2.008, 7.693, 22.03], [3.758, 10.457, 23.798], [3.591, 9.401, 16.181], [1.64, 3.89, 18.996], [2.013, 10.314, 19.64], [3.702, 1.043, 20.265], [7.258, 1.327, 22.323], [3.758, 6.578, 22.32], [5.346, 0.104, 19.589], [5.165, 1.334, 15.739], [5.199, 10.199, 16.153], [7.259, 3.361, 16.865], [7.852, 5.98, 15.605], [7.768, 8.286, 14.242], [9.567, 0.9, 13.379], [9.54, 6.06, 16.19], [1.822, 7.484, 13.322], [0.408, 10.302, 15.498], [5.68, 5.929, 12.134], [8.557, 8.409, 18.271], [0.022, 5.22, 14.893], [5.677, 6.935, 18.272], [2.274, 6.893, 18.044], [6.622, 6.83, 10.947], [0.68, 6.061, 13.439], [7.057, 4.374, 15.453], [3.991, 8.042, 14.11], [7.011, 7.932, 18.882], [3.688, 9.204, 19.203], [6.946, 9.21, 20.047], [0.899, 9.805, 12.905], [5.922, 9.025, 9.872], [5.979, 6.831, 13.591]]}, "structure_after_r2SCAN": {"cell_angstrom": [10.5, 10.5, 29.0], "elements": "O Si Si O O O Si O O O O Si O Si Si O Si Si O O O Si Si O O O O O O O O O Si O O O Si Si O O O Si O O O O Si O Si O Si O O O O Si O O Si Si O O Si Si O O Si O Si O O O Hf O O Hf O O Hf O O O Hf Hf Hf O O Hf O O Hf O O Hf O O O Hf O O O O O O Hf Hf O O O O O O O O O O O Hf Hf O O O O O O Hf Hf O O Hf O O Hf Hf Hf O O O O Hf O Hf Hf Hf O Ge O O Ce O Ge O O Ge O O O O O Ge Ge Ce Ge O O O O O", "tags": "110111100111101011111011101101111001010000000011000001100111110010010000122122112221122122111222111111122111211212221221112122122211222221111221111111111111111111111111", "positions_angstrom": [[1.564, 2.564, 9.463], [1.989, 8.342, 9.348], [0.545, 3.571, 8.751], [2.862, 3.522, 11.555], [10.158, 4.27, 9.886], [0.383, 2.546, 11.817], [7.711, 3.86, 12.539], [4.433, 6.752, 5.164], [5.133, 9.379, 5.66], [8.46, 8.896, 10.056], [4.83, 5.421, 9.4], [8.766, 4.981, 10.254], [9.677, 0.655, 10.604], [8.955, 9.348, 6.801], [7.087, 8.458, 10.84], [5.259, 4.156, 5.22], [0.806, 8.456, 12.295], [0.508, 0.527, 14.03], [2.446, 0.946, 11.333], [3.921, 5.968, 12.081], [2.881, 3.306, 16.328], [8.358, 6.497, 8.054], [3.59, 10.362, 10.977], [8.157, 2.476, 11.834], [6.178, 4.345, 12.283], [4.256, 7.725, 7.601], [8.906, 6.438, 9.564], [10.012, 7.531, 12.839], [6.817, 6.023, 7.978], [3.897, 9.425, 12.251], [1.477, 1.806, 14.123], [7.276, 9.125, 12.297], [5.87, 0.103, 9.36], [9.848, 2.943, 7.777], [9.446, 10.3, 8.015], [5.81, 9.365, 14.833], [4.066, 5.213, 5.598], [2.653, 4.951, 12.243], [5.896, 3.523, 7.63], [5.955, 1.586, 5.705], [10.474, 4.151, 5.487], [6.244, 3.152, 6.084], [1.408, 8.662, 7.838], [2.59, 8.597, 5.597], [10.284, 9.016, 5.875], [8.441, 7.936, 7.374], [9.539, 1.632, 11.891], [7.368, 0.719, 9.439], [6.064, 0.06, 6.318], [7.864, 3.404, 5.898], [1.165, 8.214, 6.304], [2.559, 4.74, 5.15], [1.379, 4.453, 7.654], [7.368, 4.278, 9.704], [5.356, 4.484, 15.287], [1.242, 4.994, 6.102], [0.971, 6.608, 6.133], [2.601, 6.809, 9.282], [1.816, 2.374, 11.06], [8.769, 10.396, 9.503], [4.817, 0.776, 10.376], [8.674, 5.011, 11.879], [9.262, 3.897, 6.562], [3.867, 6.323, 8.391], [3.076, 9.474, 9.698], [5.434, 0.229, 7.818], [4.122, 8.143, 6.003], [0.999, 8.376, 10.685], [6.134, 4.733, 8.692], [9.126, 5.378, 7.204], [7.634, 10.082, 6.161], [3.843, 5.244, 7.197], [1.409, 3.454, 15.176], [5.396, 7.953, 22.004], [5.395, 10.676, 21.81], [0.48, 2.629, 18.354], [8.896, 7.952, 22.002], [7.148, 5.466, 23.765], [9.775, 9.666, 16.901], [9.435, 5.76, 17.77], [8.898, 10.676, 21.811], [0.145, 3.026, 23.815], [8.896, 4.173, 23.392], [1.871, 5.915, 19.548], [7.551, 2.605, 18.569], [3.645, 5.467, 23.765], [8.894, 2.702, 22.002], [3.751, 8.07, 17.54], [3.645, 8.275, 23.817], [7.145, 3.025, 23.82], [8.95, 10.38, 19.742], [0.118, 1.276, 20.178], [8.933, 0.991, 18.036], [8.897, 9.422, 23.394], [0.146, 8.275, 23.817], [0.147, 10.717, 23.768], [0.026, 3.145, 16.506], [4.764, 3.231, 16.782], [3.698, 6.516, 20.204], [7.995, 3.763, 14.12], [7.288, 6.786, 20.007], [7.04, 4.302, 19.611], [0.064, 6.496, 20.187], [0.145, 5.467, 23.765], [1.896, 4.172, 23.392], [8.896, 5.368, 19.659], [3.889, 7.064, 15.776], [5.772, 9.762, 17.714], [7.146, 10.715, 23.767], [5.591, 1.949, 18.334], [8.193, 9.862, 15.686], [8.898, 5.426, 21.808], [1.185, 5.566, 11.792], [1.897, 10.675, 21.81], [5.396, 5.427, 21.809], [5.396, 2.702, 22.005], [9.321, 3.473, 19.245], [5.396, 4.173, 23.392], [7.145, 6.838, 22.292], [2.236, 4.886, 13.842], [9.92, 7.894, 15.87], [4.526, 4.532, 18.324], [1.896, 2.701, 22.002], [0.192, 9.562, 18.893], [3.646, 3.026, 23.818], [3.646, 1.586, 22.293], [5.432, 5.564, 19.62], [7.146, 8.274, 23.819], [1.895, 5.426, 21.809], [1.896, 9.422, 23.393], [7.288, 1.357, 20.166], [1.797, 1.186, 18.07], [0.145, 6.837, 22.291], [5.397, 9.423, 23.394], [0.144, 1.587, 22.292], [1.895, 7.953, 22.001], [3.646, 10.716, 23.768], [3.58, 9.587, 16.153], [1.556, 4.126, 18.963], [1.928, 10.574, 19.62], [3.599, 1.298, 20.228], [7.145, 1.587, 22.294], [3.645, 6.838, 22.291], [5.256, 0.366, 19.574], [5.171, 1.521, 15.728], [5.192, 10.384, 16.138], [7.219, 3.576, 16.839], [7.864, 6.136, 15.495], [7.763, 8.508, 14.254], [9.556, 0.931, 13.361], [9.521, 6.249, 16.151], [1.853, 7.585, 13.298], [0.408, 10.412, 15.496], [5.69, 6.02, 12.181], [8.465, 8.666, 18.263], [0.055, 5.414, 14.896], [5.574, 7.196, 18.236], [2.118, 7.138, 18.013], [6.646, 6.883, 10.98], [0.694, 6.181, 13.398], [7.063, 4.53, 15.387], [3.988, 8.177, 14.107], [6.892, 8.224, 18.836], [3.599, 9.467, 19.143], [6.851, 9.458, 20.052], [0.955, 9.912, 12.918], [5.933, 9.056, 9.866], [5.95, 6.985, 13.605]]}, "run_times": ["melt and quench of 2 cells with the learned potential PET-MAD, 64 runs (168 atoms): 2,099 to 6,248 s each on 4 vCPUs (AMD EPYC, Intel Xeon).", "r²SCAN relaxation, 127 runs (168 atoms): 336 to 10,335 s each on 16 vCPUs (AMD EPYC, Intel Xeon).", "HSE06 single point, 4 runs (168 atoms): 605 to 1,280 s each on 16 vCPUs (AMD EPYC, Intel Xeon)."]}